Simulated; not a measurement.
{"series": "Responses to fields and strains: ZnO with 4 Cd on cation sites, in a cell of 48 formula units, as a film", "what_changes": "the strain", "about": "These values are gathered from the members' own records, and the series may have further members that aren't given here. A pair of members is compared in the methods that have both. The methods disagree on it if two put it in opposite orders, each by more than any stated margin, and it's otherwise too close to tell if one is within that margin. Signs are counted likewise. A percentage is null where the mean size is within the margin. Agreement between methods doesn't show that they're right.", "quantities": [{"quantity": "the wurtzite phase's static permittivity along c", "methods_and_checks": ["DFT, for one domain at 0 K, from structures that the learned potential PET-MAD proposed. Each functional has its own relaxations. Against measurements, the static permittivity of stress-free cells in r²SCAN+rVV10 had errors of +12 to +18% (2 values) in ZnO and its alloys."], "members": [{"member": "-3%", "note": "Its own record lists a doubt. In PBEsol and LDA the wurtzite phase's gap is under 0.6 eV, where a functional's error in the gap can weigh heavily on the responses.", "r²SCAN+rVV10": 9.29, "r²SCAN": 9.4, "PBEsol": 10.83, "LDA": 10.08}, {"member": "-2%", "note": "Its own record lists a doubt. In PBEsol the wurtzite phase's gap is under 0.6 eV, where a functional's error in the gap can weigh heavily on the responses.", "r²SCAN+rVV10": 9.46, "r²SCAN": 9.57, "PBEsol": 11.02, "LDA": 10.26}, {"member": "-1%", "note": "Its own record lists a doubt. In PBEsol the wurtzite phase's gap is under 0.6 eV, where a functional's error in the gap can weigh heavily on the responses.", "r²SCAN+rVV10": 9.65, "r²SCAN": 9.77, "PBEsol": 11.2, "LDA": 10.44}, {"member": "0%", "note": "Its own record lists a doubt. In PBEsol the wurtzite phase's gap is under 0.6 eV, where a functional's error in the gap can weigh heavily on the responses.", "r²SCAN+rVV10": 9.87, "r²SCAN": 9.99, "PBEsol": 11.4, "LDA": 10.62}, {"member": "1%", "note": "Its own record lists a doubt. In PBEsol the wurtzite phase's gap is under 0.6 eV, where a functional's error in the gap can weigh heavily on the responses.", "r²SCAN+rVV10": 10.13, "r²SCAN": 10.24, "PBEsol": 11.63, "LDA": 10.84}, {"member": "2%", "note": "Its own record lists a doubt. In PBEsol the wurtzite phase's gap is under 0.6 eV, where a functional's error in the gap can weigh heavily on the responses.", "r²SCAN+rVV10": 10.44, "r²SCAN": 10.54, "PBEsol": 11.89, "LDA": 11.1}, {"member": "3%", "note": "Its own record lists a doubt. In PBEsol the wurtzite phase's gap is under 0.6 eV, where a functional's error in the gap can weigh heavily on the responses.", "r²SCAN+rVV10": 10.85, "r²SCAN": 10.9, "PBEsol": 12.22, "LDA": 11.43}], "agreement": {"margin": 0.05, "all methods": {"on_each_member's_sign": {"agree": 7, "disagree": 0}, "on_each_pair's_order": {"agree": 21, "disagree": 0}}, "r²SCAN against r²SCAN+rVV10": {"on_each_member's_sign": {"agree": 7, "disagree": 0}, "on_each_pair's_order": {"agree": 21, "disagree": 0}, "mean_difference": 0.103, "mean_absolute_difference_as_percent_of_the_mean_size": 1.0, "mean_absolute_difference_in_changes_between_members_as_percent_of_their_mean_size": 3.5}, "PBEsol against r²SCAN+rVV10": {"on_each_member's_sign": {"agree": 7, "disagree": 0}, "on_each_pair's_order": {"agree": 21, "disagree": 0}, "mean_difference": 1.5, "mean_absolute_difference_as_percent_of_the_mean_size": 15.1, "mean_absolute_difference_in_changes_between_members_as_percent_of_their_mean_size": 11.4}, "LDA against r²SCAN+rVV10": {"on_each_member's_sign": {"agree": 7, "disagree": 0}, "on_each_pair's_order": {"agree": 21, "disagree": 0}, "mean_difference": 0.726, "mean_absolute_difference_as_percent_of_the_mean_size": 7.3, "mean_absolute_difference_in_changes_between_members_as_percent_of_their_mean_size": 14.0}}}, {"quantity": "the wurtzite phase's e33, in C/m²", "methods_and_checks": ["DFT, for one domain at 0 K, from structures that the learned potential PET-MAD proposed. Each functional has its own relaxations. Against measurements, the constants e of stress-free cells in r²SCAN+rVV10 had errors of +9 to +43% (3 values) in ZnO and its alloys."], "members": [{"member": "-3%", "note": "Its own record lists a doubt. In PBEsol and LDA the wurtzite phase's gap is under 0.6 eV, where a functional's error in the gap can weigh heavily on the responses.", "r²SCAN+rVV10": 1.02, "r²SCAN": 0.96, "PBEsol": 0.96, "LDA": 1.04}, {"member": "-2%", "note": "Its own record lists a doubt. In PBEsol the wurtzite phase's gap is under 0.6 eV, where a functional's error in the gap can weigh heavily on the responses.", "r²SCAN+rVV10": 1.12, "r²SCAN": 1.06, "PBEsol": 1.06, "LDA": 1.13}, {"member": "-1%", "note": "Its own record lists a doubt. In PBEsol the wurtzite phase's gap is under 0.6 eV, where a functional's error in the gap can weigh heavily on the responses.", "r²SCAN+rVV10": 1.24, "r²SCAN": 1.18, "PBEsol": 1.16, "LDA": 1.24}, {"member": "0%", "note": "Its own record lists a doubt. In PBEsol the wurtzite phase's gap is under 0.6 eV, where a functional's error in the gap can weigh heavily on the responses.", "r²SCAN+rVV10": 1.37, "r²SCAN": 1.3, "PBEsol": 1.28, "LDA": 1.35}, {"member": "1%", "note": "Its own record lists a doubt. In PBEsol the wurtzite phase's gap is under 0.6 eV, where a functional's error in the gap can weigh heavily on the responses.", "r²SCAN+rVV10": 1.52, "r²SCAN": 1.45, "PBEsol": 1.42, "LDA": 1.49}, {"member": "2%", "note": "Its own record lists a doubt. In PBEsol the wurtzite phase's gap is under 0.6 eV, where a functional's error in the gap can weigh heavily on the responses.", "r²SCAN+rVV10": 1.69, "r²SCAN": 1.62, "PBEsol": 1.58, "LDA": 1.65}, {"member": "3%", "note": "Its own record lists a doubt. In PBEsol the wurtzite phase's gap is under 0.6 eV, where a functional's error in the gap can weigh heavily on the responses.", "r²SCAN+rVV10": 1.9, "r²SCAN": 1.82, "PBEsol": 1.77, "LDA": 1.85}], "agreement": {"margin": 0.015, "all methods": {"on_each_member's_sign": {"agree": 7, "disagree": 0}, "on_each_pair's_order": {"agree": 21, "disagree": 0}}, "r²SCAN against r²SCAN+rVV10": {"on_each_member's_sign": {"agree": 7, "disagree": 0}, "on_each_pair's_order": {"agree": 21, "disagree": 0}, "mean_difference": -0.0671, "mean_absolute_difference_as_percent_of_the_mean_size": 4.8, "mean_absolute_difference_in_changes_between_members_as_percent_of_their_mean_size": 2.2}, "PBEsol against r²SCAN+rVV10": {"on_each_member's_sign": {"agree": 7, "disagree": 0}, "on_each_pair's_order": {"agree": 21, "disagree": 0}, "mean_difference": -0.09, "mean_absolute_difference_as_percent_of_the_mean_size": 6.4, "mean_absolute_difference_in_changes_between_members_as_percent_of_their_mean_size": 8.1}, "LDA against r²SCAN+rVV10": {"on_each_member's_sign": {"agree": 7, "disagree": 0}, "on_each_pair's_order": {"agree": 21, "disagree": 0}, "mean_difference": -0.0157, "mean_absolute_difference_as_percent_of_the_mean_size": 1.7, "mean_absolute_difference_in_changes_between_members_as_percent_of_their_mean_size": 8.4}}}, {"quantity": "the wurtzite phase's d33 with its plane clamped, in pm/V", "methods_and_checks": ["DFT, for one domain at 0 K, from structures that the learned potential PET-MAD proposed. Each functional has its own relaxations. Against measurements, the constants d of stress-free cells in r²SCAN+rVV10 had errors of +71 to +122% (2 values) in ZnO and its alloys."], "members": [{"member": "-3%", "note": "Its own record lists a doubt. In PBEsol and LDA the wurtzite phase's gap is under 0.6 eV, where a functional's error in the gap can weigh heavily on the responses.", "r²SCAN+rVV10": 3.72, "r²SCAN": 3.56, "PBEsol": 3.62, "LDA": 3.56}, {"member": "-2%", "note": "Its own record lists a doubt. In PBEsol the wurtzite phase's gap is under 0.6 eV, where a functional's error in the gap can weigh heavily on the responses.", "r²SCAN+rVV10": 4.47, "r²SCAN": 4.29, "PBEsol": 4.33, "LDA": 4.22}, {"member": "-1%", "note": "Its own record lists a doubt. In PBEsol the wurtzite phase's gap is under 0.6 eV, where a functional's error in the gap can weigh heavily on the responses.", "r²SCAN+rVV10": 5.39, "r²SCAN": 5.17, "PBEsol": 5.2, "LDA": 5.03}, {"member": "0%", "note": "Its own record lists a doubt. In PBEsol the wurtzite phase's gap is under 0.6 eV, where a functional's error in the gap can weigh heavily on the responses.", "r²SCAN+rVV10": 6.55, "r²SCAN": 6.28, "PBEsol": 6.27, "LDA": 6.02}, {"member": "1%", "note": "Its own record lists a doubt. In PBEsol the wurtzite phase's gap is under 0.6 eV, where a functional's error in the gap can weigh heavily on the responses.", "r²SCAN+rVV10": 8.04, "r²SCAN": 7.71, "PBEsol": 7.62, "LDA": 7.3}, {"member": "2%", "note": "Its own record lists a doubt. In PBEsol the wurtzite phase's gap is under 0.6 eV, where a functional's error in the gap can weigh heavily on the responses.", "r²SCAN+rVV10": 10.04, "r²SCAN": 9.59, "PBEsol": 9.42, "LDA": 8.98}, {"member": "3%", "note": "Its own record lists a doubt. In PBEsol the wurtzite phase's gap is under 0.6 eV, where a functional's error in the gap can weigh heavily on the responses.", "r²SCAN+rVV10": 12.86, "r²SCAN": 12.2, "PBEsol": 11.91, "LDA": 11.34}], "agreement": {"margin": 0.05, "all methods": {"on_each_member's_sign": {"agree": 7, "disagree": 0}, "on_each_pair's_order": {"agree": 21, "disagree": 0}}, "r²SCAN against r²SCAN+rVV10": {"on_each_member's_sign": {"agree": 7, "disagree": 0}, "on_each_pair's_order": {"agree": 21, "disagree": 0}, "mean_difference": -0.324, "mean_absolute_difference_as_percent_of_the_mean_size": 4.4, "mean_absolute_difference_in_changes_between_members_as_percent_of_their_mean_size": 5.2}, "PBEsol against r²SCAN+rVV10": {"on_each_member's_sign": {"agree": 7, "disagree": 0}, "on_each_pair's_order": {"agree": 21, "disagree": 0}, "mean_difference": -0.386, "mean_absolute_difference_as_percent_of_the_mean_size": 5.3, "mean_absolute_difference_in_changes_between_members_as_percent_of_their_mean_size": 9.1}, "LDA against r²SCAN+rVV10": {"on_each_member's_sign": {"agree": 7, "disagree": 0}, "on_each_pair's_order": {"agree": 21, "disagree": 0}, "mean_difference": -0.66, "mean_absolute_difference_as_percent_of_the_mean_size": 9.0, "mean_absolute_difference_in_changes_between_members_as_percent_of_their_mean_size": 14.8}}}, {"quantity": "the wurtzite phase's thickness coupling kt², in %", "methods_and_checks": ["DFT, for one domain at 0 K, from structures that the learned potential PET-MAD proposed. Each functional has its own relaxations. This quantity wasn't checked against measurements in ZnO."], "members": [{"member": "-3%", "note": "Its own record lists a doubt. In PBEsol and LDA the wurtzite phase's gap is under 0.6 eV, where a functional's error in the gap can weigh heavily on the responses.", "r²SCAN+rVV10": 4.4, "r²SCAN": 4.0, "PBEsol": 3.5, "LDA": 4.0}, {"member": "-2%", "note": "Its own record lists a doubt. In PBEsol the wurtzite phase's gap is under 0.6 eV, where a functional's error in the gap can weigh heavily on the responses.", "r²SCAN+rVV10": 5.7, "r²SCAN": 5.1, "PBEsol": 4.5, "LDA": 5.0}, {"member": "-1%", "note": "Its own record lists a doubt. In PBEsol the wurtzite phase's gap is under 0.6 eV, where a functional's error in the gap can weigh heavily on the responses.", "r²SCAN+rVV10": 7.3, "r²SCAN": 6.6, "PBEsol": 5.7, "LDA": 6.3}, {"member": "0%", "note": "Its own record lists a doubt. In PBEsol the wurtzite phase's gap is under 0.6 eV, where a functional's error in the gap can weigh heavily on the responses.", "r²SCAN+rVV10": 9.3, "r²SCAN": 8.5, "PBEsol": 7.4, "LDA": 8.0}, {"member": "1%", "note": "Its own record lists a doubt. In PBEsol the wurtzite phase's gap is under 0.6 eV, where a functional's error in the gap can weigh heavily on the responses.", "r²SCAN+rVV10": 12.0, "r²SCAN": 11.0, "PBEsol": 9.5, "LDA": 10.2}, {"member": "2%", "note": "Its own record lists a doubt. In PBEsol the wurtzite phase's gap is under 0.6 eV, where a functional's error in the gap can weigh heavily on the responses.", "r²SCAN+rVV10": 15.5, "r²SCAN": 14.3, "PBEsol": 12.4, "LDA": 13.1}, {"member": "3%", "note": "Its own record lists a doubt. In PBEsol the wurtzite phase's gap is under 0.6 eV, where a functional's error in the gap can weigh heavily on the responses.", "r²SCAN+rVV10": 20.3, "r²SCAN": 18.7, "PBEsol": 16.3, "LDA": 17.2}], "agreement": {"margin": 0.15, "all methods": {"on_each_member's_sign": {"agree": 7, "disagree": 0}, "on_each_pair's_order": {"agree": 21, "disagree": 0}}, "r²SCAN against r²SCAN+rVV10": {"on_each_member's_sign": {"agree": 7, "disagree": 0}, "on_each_pair's_order": {"agree": 21, "disagree": 0}, "mean_difference": -0.9, "mean_absolute_difference_as_percent_of_the_mean_size": 8.5, "mean_absolute_difference_in_changes_between_members_as_percent_of_their_mean_size": 7.1}, "PBEsol against r²SCAN+rVV10": {"on_each_member's_sign": {"agree": 7, "disagree": 0}, "on_each_pair's_order": {"agree": 21, "disagree": 0}, "mean_difference": -2.17, "mean_absolute_difference_as_percent_of_the_mean_size": 20.4, "mean_absolute_difference_in_changes_between_members_as_percent_of_their_mean_size": 19.4}, "LDA against r²SCAN+rVV10": {"on_each_member's_sign": {"agree": 7, "disagree": 0}, "on_each_pair's_order": {"agree": 21, "disagree": 0}, "mean_difference": -1.53, "mean_absolute_difference_as_percent_of_the_mean_size": 14.4, "mean_absolute_difference_in_changes_between_members_as_percent_of_their_mean_size": 17.1}}}, {"quantity": "the wurtzite phase's C33, in GPa", "methods_and_checks": ["DFT, for one domain at 0 K, from structures that the learned potential PET-MAD proposed. Each functional has its own relaxations. Against measurements, the stiffness of stress-free cells in r²SCAN+rVV10 had errors of −19 to +14% (5 values) in ZnO and its alloys."], "members": [{"member": "-3%", "note": "Its own record lists a doubt. In PBEsol and LDA the wurtzite phase's gap is under 0.6 eV, where a functional's error in the gap can weigh heavily on the responses.", "r²SCAN+rVV10": 275.0, "r²SCAN": 270.0, "PBEsol": 265.0, "LDA": 292.0}, {"member": "-2%", "note": "Its own record lists a doubt. In PBEsol the wurtzite phase's gap is under 0.6 eV, where a functional's error in the gap can weigh heavily on the responses.", "r²SCAN+rVV10": 252.0, "r²SCAN": 248.0, "PBEsol": 243.0, "LDA": 268.0}, {"member": "-1%", "note": "Its own record lists a doubt. In PBEsol the wurtzite phase's gap is under 0.6 eV, where a functional's error in the gap can weigh heavily on the responses.", "r²SCAN+rVV10": 230.0, "r²SCAN": 228.0, "PBEsol": 223.0, "LDA": 246.0}, {"member": "0%", "note": "Its own record lists a doubt. In PBEsol the wurtzite phase's gap is under 0.6 eV, where a functional's error in the gap can weigh heavily on the responses.", "r²SCAN+rVV10": 209.0, "r²SCAN": 208.0, "PBEsol": 204.0, "LDA": 225.0}, {"member": "1%", "note": "Its own record lists a doubt. In PBEsol the wurtzite phase's gap is under 0.6 eV, where a functional's error in the gap can weigh heavily on the responses.", "r²SCAN+rVV10": 189.0, "r²SCAN": 188.0, "PBEsol": 186.0, "LDA": 204.0}, {"member": "2%", "note": "Its own record lists a doubt. In PBEsol the wurtzite phase's gap is under 0.6 eV, where a functional's error in the gap can weigh heavily on the responses.", "r²SCAN+rVV10": 169.0, "r²SCAN": 169.0, "PBEsol": 167.0, "LDA": 184.0}, {"member": "3%", "note": "Its own record lists a doubt. In PBEsol the wurtzite phase's gap is under 0.6 eV, where a functional's error in the gap can weigh heavily on the responses.", "r²SCAN+rVV10": 148.0, "r²SCAN": 149.0, "PBEsol": 149.0, "LDA": 163.0}], "agreement": {"margin": 1.5, "all methods": {"on_each_member's_sign": {"agree": 7, "disagree": 0}, "on_each_pair's_order": {"agree": 21, "disagree": 0}}, "r²SCAN against r²SCAN+rVV10": {"on_each_member's_sign": {"agree": 7, "disagree": 0}, "on_each_pair's_order": {"agree": 21, "disagree": 0}, "mean_difference": -1.71, "mean_absolute_difference_as_percent_of_the_mean_size": 1.0, "mean_absolute_difference_in_changes_between_members_as_percent_of_their_mean_size": 4.6}, "PBEsol against r²SCAN+rVV10": {"on_each_member's_sign": {"agree": 7, "disagree": 0}, "on_each_pair's_order": {"agree": 21, "disagree": 0}, "mean_difference": -5.0, "mean_absolute_difference_as_percent_of_the_mean_size": 2.5, "mean_absolute_difference_in_changes_between_members_as_percent_of_their_mean_size": 8.7}, "LDA against r²SCAN+rVV10": {"on_each_member's_sign": {"agree": 7, "disagree": 0}, "on_each_pair's_order": {"agree": 21, "disagree": 0}, "mean_difference": 15.7, "mean_absolute_difference_as_percent_of_the_mean_size": 7.5, "mean_absolute_difference_in_changes_between_members_as_percent_of_their_mean_size": 1.5}}}]}